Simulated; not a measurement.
{"formula": "Ca3ZnGa", "space_group": "Cmcm", "property": "plasma frequency and Fermi velocity", "method": {"name": "r²SCAN", "program": "The DFT code and BoltzTraP2 26.3.1", "known_error": "In our tests on 28 metals, its plasma frequencies missed the measured ones by 13% in the median and were mostly too high, most of all in the magnets Fe and FeSn, at 1.7 and 2.6 times the measured."}, "notes": ["BoltzTraP2 interpolated the bands from 6318 irreducible k-points. The sums over the Fermi surface are at 300 K, without spin–orbit coupling. The plasma frequency is Drude's, unscreened. All electrons are taken to have one mean free path λ, which isn't calculated. Correlations that make electrons heavier are left out."], "structure": {"cell": {"a": 5.211, "b": 20.459, "c": 5.216}, "sites": [["Ca", "4c", 0, 0.0759, 0.25], ["Ca", "4c", 0, 0.2497, 0.25], ["Ca", "4c", 0, 0.4236, 0.25], ["Zn", "4c", 0, 0.6608, 0.25], ["Ga", "4c", 0, 0.8395, 0.25]], "relaxed_in": "r²SCAN", "starting_structure": "a calculated one from the Alexandria database"}, "values": {"plasma_frequency_eV": 3.66, "rms_fermi_velocity_1e5_m_per_s": 4.7, "resistivity_times_mean_free_path_1e-16_ohm_m2": 18.6, "lowest_plasma_frequency_eV": 3.47, "highest_plasma_frequency_eV": 3.95, "resistivity_times_mean_free_path_along_best_axis_1e-16_ohm_m2": 17.0, "resistivity_times_mean_free_path_along_worst_axis_1e-16_ohm_m2": 20.2}, "ground_state": {"method": "r²SCAN", "program": "dft", "energy_above_hull_meV_per_atom": 31, "magnetic_order": "none"}, "notes_on_the_results": {"notes": ["The plasma frequency is 3.95 eV along b, 3.55 along c and 3.47 along a, with a root mean square of 3.66. On their own k-mesh, these sums have 0.65 states per eV and atom at the Fermi level.", "The resistivity times λ is 17.0 × 10⁻¹⁶ Ω m² along b, 19.0 along c and 20.2 along a, with a harmonic mean of 18.6."]}, "run_times": {"this_property": ["r²SCAN single point with band energies, 13 runs (10 atoms, 160 k-points): from 11 s (bands at 60 k-points) to 58 s (bands at 2,290 k-points) on 16 vCPUs (AMD EPYC), summing to 6.4 min.", "BoltzTraP2, band interpolation and Boltzmann transport, 5 runs (10 atoms): from 5 s (8 bands, 60 irreducible k-points) to 44 s (9 bands, 2,290 irreducible k-points) on 4 vCPUs (AMD EPYC), summing to 76 s.", "BoltzTraP2, band interpolation and Boltzmann transport (10 atoms, 9 bands, 6,318 irreducible k-points): 3.4 min on 32 vCPUs (AMD EPYC).", "Together these used 3.6 vCPU-hours."]}}